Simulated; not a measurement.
{"formula": "VGe", "space_group": "P2_13", "property": "orbital make-up of the electronic states", "method": {"name": "r²SCAN, with Löwdin's projections of the states", "program": "our DFT code", "known_error": "In our tests on 61 crystals, our DFT code and VASP agreed within 0.05 eV on a centre and 1 point on a share nine times in ten, but another choice of orbitals often changes a share by 10 to 60% of itself, and typically moves a centre by 0.1 eV, or by 0.3 for an early metal's d and 0.7 for a metal's p."}, "notes": ["Our DFT code projects the states on free atoms' orbitals, made orthogonal by Löwdin's method, and our own script averages over energy, so counts and shares are approximate.", "A shell's centre is the mean energy of the middle 80% of its filled states, over all its element's atoms, and its marks are the means around their 10% and 90% points. Its count includes its share of the bonds, so a formally empty shell has one too.", "Energies are from the Fermi level, and states are counted down to −17 eV. A shell may have gaps between its marks, so its centre is a mean and needn't be a level. Weight in a distant band can pull a mark far out, and the centre too.", "Densities of states are of both spins, and are converged to about 5%, except beside narrow peaks and in dips. Those at the Fermi level are averaged over about 0.1 eV, so beside a steep edge they take in its tail.", "The rest of the states lies in shells that aren't named, such as most elements' outer s, or in no orbital, as between the atoms. Most metals' empty p shells aren't projected on, so their neighbours' counts and shares take in part of that weight."], "structure": {"cell": {"a": 4.842}, "sites": [["V", "4a", 0.1122, 0.1122, 0.1122], ["Ge", "4a", 0.4039, 0.4039, 0.4039]], "relaxed_in": "r²SCAN", "starting_structure": "a calculated one from the Alexandria database"}, "values": {"filled_shells": {"V 3d": {"electrons_per_atom": 4.0, "centre_eV": -1.65, "lower_mark_eV": -4.8, "upper_mark_eV": -0.4}, "Ge 4s": {"electrons_per_atom": 1.4, "centre_eV": -8.85, "lower_mark_eV": -11.3, "upper_mark_eV": -4.0}, "Ge 4p": {"electrons_per_atom": 2.9, "centre_eV": -3.47, "lower_mark_eV": -7.8, "upper_mark_eV": -1.0}}, "states_at_the_fermi_level_per_eV_per_atom": 0.46, "mean_states_per_eV_per_atom_in_ranges_from_the_fermi_level": {"−1.5 to 0 eV": 0.99, "−0.3 to 0 eV": 0.53, "0 to 0.3 eV": 0.5, "0 to 1.5 eV": 0.91}, "shares_at_the_fermi_level_percent": {"V 3d": 87, "Ge 4p": 10, "Ge 4s": 1, "the rest": 2}, "states_at_the_fermi_level_per_eV_per_atom_of_its_element": {"V 3d": 0.8, "Ge 4s": 0.009, "Ge 4p": 0.089}}, "ground_state": {"method": "r²SCAN", "program": "our DFT code", "energy_above_hull_meV_per_atom": 75, "magnetic_order": "none"}, "notes_on_the_results": {"notes": ["Within 1.5 eV of the Fermi level the density of states, per eV and atom and averaged over about 0.1 eV, is highest (1.93) at −1.30 eV. It stays above half of that from −1.43 to −0.83 eV. Within 1.5 eV of the Fermi level it is lowest (0.44) at +0.10 eV."]}, "run_times": {"this_property": ["Our DFT code, r²SCAN single point with density of states (8 atoms, 8×8×8 k-mesh, 14×14×14 k-mesh for the density of states): 47 s on 4 vCPUs (AMD EPYC)."]}}